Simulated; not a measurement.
{"molecule": "CoMe(CO)", "what": "How carbonyl(methyl)cobalt ionises, takes up an electron and breaks into ions, in the gas", "formula": "C2H3CoO", "ligands": {"Me": "methyl", "CO": "carbonyl"}, "about": "Each species is calculated as one molecule in vacuum, in its lowest form found. Molecules are chosen to fill series, and some have never been made.", "series": ["The ions of MMe(CO), in the gas", "The ions of Co(CO)X, in the gas", "The ions of CoMe(CO)ₙ, in the gas", "Ions by the loss of Me from MMe(CO), in the gas", "Ions by the loss of X from Co(CO)X, in the gas", "Ions by the loss of Me from CoMe(CO)ₙ, in the gas", "Ions by the loss of CO from MMe(CO), in the gas", "Ions by the loss of CO from Co(CO)X, in the gas", "Ions by the loss of CO from CoMe(CO)ₙ, in the gas"], "method": {"program": "PySCF 2.15.1, with density fitting. Our own code converges most of its orbitals, by direct minimisation, moves the atoms, and does some of its sums in a faster order.", "structures": "Relaxed in ωB97X-D3(BJ) and def2-TZVP (def2-SVP on C and H past 12 atoms), with core potentials beyond Kr, and with diffuse s and p functions for an anion. Differences of its forces gave the harmonic vibrations. Hirshfeld's charges and spins rest on spherical, spin-restricted Hartree–Fock atoms in their ground configurations, with fractional fillings.", "search": "A neutral's shapes, conformers and spins were searched with the learned potential OrbMol-v2, and then with DFT. Each ion was relaxed in its likely spins, first in def2-SVP, from the neutral's structure, from forms that the potential proposed and, with up to 8 atoms, from stretched and bent ones. It's the lowest form that any start reached, even if its bonds changed. Other isomers weren't searched for, and may lie lower.", "energies": "Differences of single points on those structures, with all electrons and scalar relativity (X2C), in x2c-TZVPPall with diffuse s, p and d functions (on H, x2c-TZVPall with a diffuse s). Each electronic state is the lowest found in ωB97X-D3(BJ), and the other methods start from it. Open shells are unrestricted, and so is a singlet where that was found to lower it. The main method is ωB97M-V, whose VV10 term is added after convergence, and B2GP-PLYP is a double hybrid. Each species has the spin that is lowest in ωB97M-V, unless all three other functionals put another lower. PBE0, and r²SCAN more so, tend to spread a hole or an extra electron too widely, which makes such ions too stable. An anion counts only if it holds its electron, in ωB97M-V and at its own structure, since the energy of one that doesn't depends on the basis.", "CCSD(T)": "On BHandHLYP's determinant of the same state, in x2c-QZVPPall with diffuse s to f functions (on H, x2c-TZVPPall with diffuse s and p). The empty orbitals are cut to the natural ones with fillings over about 10⁻⁴, and MP2 adds the rest. The valence is correlated, with the outer core of groups 1 to 12 and the filled d shell of groups 13 and 14. It isn't extrapolated to a complete basis.", "shared_terms": "Every method's value includes the same spin–orbit shift, from two-component X2C with Boettger's screening, in a split-valence basis, with 30% exact and 70% non-collinear Slater exchange, whose spin part is scaled where a transition metal's spin would otherwise change. In tests that scaling itself lowered a state by up to 0.14 eV (2% of an ionisation energy), and which states had it isn't recorded. The shift can also miss much of a degenerate level's lowering, which matters most in small radicals of heavy metals. Adiabatic values and thresholds are for 0 K, with the same unscaled zero-point energies. Vertical ones have none. An affinity is positive where the anion lies below the neutral.", "neutrals_whose_search_was_refined_in_PBE0-D3(BJ)_in_dft": ["CH3", "CO"]}, "checks_against_measurements": ["On 24 measured vertical ionisation energies of transition metals' compounds (d⁰ and d¹⁰ halides and oxides, metallocenes and two carbonyls), ωB97M-V is off by a mean of 0.22 eV (2.3%), which passes the limit of 5% that was set beforehand, as do its trends. It had no case like this one, so this counts as unchecked.", "On 23 measured adiabatic ionisation energies of transition metals' compounds (small oxides, carbonyls, Cp compounds and three monofluorides), ωB97M-V is off by a mean of 0.22 eV (2.9%), which passes the limit of 5% that was set beforehand, as do its trends. It had no case like this one, so this counts as unchecked.", "On 36 measured adiabatic electron affinities of transition metals' compounds (mostly oxides and carbonyls, with only two halides), ωB97M-V is off by a mean of 0.20 eV (9.8%), which passes the limit of 12% that was set beforehand, as do its trends. It had no case like this one, so this counts as unchecked.", "On 14 measured vertical detachment energies (two thirds of them of metal halides' closed-shell anions), ωB97M-V is off by a mean of 0.13 eV (2.7%), but that is too few to judge. It gave no value for 1 more. Its mean signed error is -2.0%, and its largest is 0.22 eV. Its differences between related molecules are 17% off, and 5 of the 5 that are clearly not zero have the right sign. The other methods' mean errors are PBE0-D3(BJ) 11.1% on 14, r²SCAN-D4 15.0% on 14, B2GP-PLYP-D3(BJ) 5.4% on 14, CCSD(T) 1.2% on 14.", "On 16 measured thresholds of dissociative ionisation (of halomethanes, three hydrides and three carbonyls), ωB97M-V is off by a mean of 0.25 eV (2.1%), which passes the limit of 3% that was set beforehand, as do its trends. It had no case like this one, so this counts as unchecked.", "Vertical affinities and the other thresholds have no check of their own."], "check_of_the_search": "120 of these molecules, of up to 25 atoms, were drawn at random and calculated again from other starts, with twice the search. Of 63 main-group ones, 59 kept their ionisation energies and adiabatic affinity within 0.05 eV (about 0.5% of an ionisation energy), and in 1 a value changed by over 0.2 eV or only one search found the ion. Of 57 with a transition metal, 54 kept their ionisation energies and adiabatic affinity within 0.05 eV (about 0.5% of an ionisation energy), and in none a value changed by over 0.2 eV or only one search found the ion.", "check_in_a_second_code": "Psi4 1.11 repeated ωB97M-V's single points for 56 small molecules drawn at random, from its own first guess and with no search for the electronic state. Of 99 adiabatic ionisation energies and affinities, 88 agree within 0.02 eV (about 0.2% of an ionisation energy, or 1% of an affinity), and 9 differ by over 0.1 eV. In 8 of those Psi4's total energies are the higher, as they would be if it stopped in a higher state. The median difference is 0.3 meV. ", "doubts": ["Some of these results are doubtful; see the notes after them."], "ionisation": {"vertical_ionisation_energy": {"eV": {"ωB97M-V": 8.37, "PBE0-D3(BJ)": 8.38, "r²SCAN-D4": 8.61, "B2GP-PLYP-D3(BJ)": 8.89, "CCSD(T)": 8.46}, "agreement": "They agree on its sign, and span 0.52 eV (6% of ωB97M-V's).", "of_which_eV": {"spin–orbit": 0.0}}, "adiabatic_ionisation_energy": {"eV": {"ωB97M-V": 7.73, "PBE0-D3(BJ)": 7.82, "r²SCAN-D4": 8.11, "B2GP-PLYP-D3(BJ)": 8.36, "CCSD(T)": 7.96}, "agreement": "They agree on its sign, and span 0.63 eV (8% of ωB97M-V's).", "of_which_eV": {"zero-point": -0.02, "spin–orbit": 0.0}}, "the_ion's_relaxation_from_the_neutral's_structure_in_ωB97M-V_eV": -0.62, "the_orbital_that_is_emptied_in_ωB97M-V": {"percent_on": {"Co 3d": 92}, "rms_radius_Å": 0.9, "without_that_electron_it_is_a": "quartet"}}, "attachment": {"vertical_electron_affinity": {"eV": {"ωB97M-V": 0.78, "PBE0-D3(BJ)": 0.81, "r²SCAN-D4": 1.09, "B2GP-PLYP-D3(BJ)": 0.34, "CCSD(T)": 1.05}, "agreement": "They agree on its sign, and span 0.75 eV (96% of ωB97M-V's).", "of_which_eV": {"spin–orbit": 0.0}}, "adiabatic_electron_affinity": {"eV": {"ωB97M-V": 1.04, "PBE0-D3(BJ)": 1.07, "r²SCAN-D4": 1.38, "B2GP-PLYP-D3(BJ)": 0.33, "CCSD(T)": 1.37}, "agreement": "They agree on its sign, and span 1.05 eV (101% of ωB97M-V's).", "of_which_eV": {"zero-point": 0.03, "spin–orbit": 0.0}}, "anion's_vertical_detachment_energy": {"eV": {"ωB97M-V": 1.25, "PBE0-D3(BJ)": 1.23, "r²SCAN-D4": 1.46, "B2GP-PLYP-D3(BJ)": 0.46, "CCSD(T)": 1.46}, "agreement": "They agree on its sign, and span 1.00 eV (80% of ωB97M-V's).", "of_which_eV": {"spin–orbit": 0.0}}, "the_ion's_relaxation_from_the_neutral's_structure_in_ωB97M-V_eV": -0.23, "the_extra_electron's_orbital_in_the_relaxed_anion_in_ωB97M-V": {"percent_on": {"Co 3d": 62, "Co 4s": 35}, "rms_radius_Å": 1.4, "without_that_electron_it_is_a": "triplet"}}, "breaking": {"a_threshold_is": "The least energy that an electron has to bring, for two parts at rest in their lowest forms. An ion can appear later than that, since no barrier or rate of breaking is calculated, and attachment happens only at the molecule's resonances, which aren't calculated either. A negative threshold means that the step gives out energy. To break a bond into neutrals or an ion pair, an electron usually has to excite the molecule first, which can take several eV more than the energy given. Only the breaks that are listed were calculated, and another, such as one within a ligand or the loss of H2 or HX, may need less.", "breaks": [{"parts": [{"species": "Co(CO)", "name": "carbonylcobalt", "spins": {"Co(CO)": "doublet", "Co(CO)⁺": "triplet", "Co(CO)⁻": "triplet"}, "in_ωB97M-V_eV": {"adiabatic ionisation energy": 6.61, "adiabatic electron affinity": 0.61}}, {"species": "CH3", "name": "methyl radical", "spins": {"CH3": "doublet", "CH3⁺": "singlet", "CH3⁻": "singlet"}, "in_ωB97M-V_eV": {"adiabatic ionisation energy": 9.74, "adiabatic electron affinity": 0.05}}], "thresholds": [{"bond dissociation energy at 0 K": "CoMe(CO) → Co(CO) + CH3", "eV": {"ωB97M-V": 2.81, "PBE0-D3(BJ)": 2.8, "r²SCAN-D4": 2.62, "B2GP-PLYP-D3(BJ)": 3.01, "CCSD(T)": 2.81}, "agreement": "They agree on its sign, and span 0.39 eV (14% of ωB97M-V's).", "of_which_eV": {"zero-point": -0.13, "spin–orbit": 0.0}}, {"dissociative ionisation": "e⁻ + CoMe(CO) → Co(CO)⁺ + CH3 + 2 e⁻", "eV": {"ωB97M-V": 9.42, "PBE0-D3(BJ)": 9.59, "r²SCAN-D4": 9.89, "B2GP-PLYP-D3(BJ)": 9.66, "CCSD(T)": 9.75}, "agreement": "They agree on its sign, and span 0.47 eV (5% of ωB97M-V's).", "of_which_eV": {"zero-point": -0.13, "spin–orbit": 0.0}, "dissociation_energy_of_CoMe(CO)⁺_into_these_in_ωB97M-V_eV": 1.69}, {"dissociative ionisation": "e⁻ + CoMe(CO) → Co(CO) + CH3⁺ + 2 e⁻", "eV": {"ωB97M-V": 12.54, "PBE0-D3(BJ)": 12.79, "r²SCAN-D4": 12.77, "B2GP-PLYP-D3(BJ)": 12.79, "CCSD(T)": 12.62}, "agreement": "They agree on its sign, and span 0.25 eV (2% of ωB97M-V's).", "of_which_eV": {"zero-point": -0.09, "spin–orbit": 0.0}, "dissociation_energy_of_CoMe(CO)⁺_into_these_in_ωB97M-V_eV": 4.81}, {"dissociative attachment": "e⁻ + CoMe(CO) → Co(CO)⁻ + CH3", "eV": {"ωB97M-V": 2.19, "PBE0-D3(BJ)": 1.99, "r²SCAN-D4": 1.62, "B2GP-PLYP-D3(BJ)": 2.2, "CCSD(T)": 1.84}, "agreement": "They agree on its sign, and span 0.58 eV (26% of ωB97M-V's).", "of_which_eV": {"zero-point": -0.15, "spin–orbit": 0.0}, "dissociation_energy_of_CoMe(CO)⁻_into_these_in_ωB97M-V_eV": 3.23}, {"dissociative attachment": "e⁻ + CoMe(CO) → Co(CO) + CH3⁻", "eV": {"ωB97M-V": 2.75, "PBE0-D3(BJ)": 2.87, "r²SCAN-D4": 2.75, "B2GP-PLYP-D3(BJ)": 3.06, "CCSD(T)": 2.76}, "agreement": "They agree on its sign, and span 0.31 eV (11% of ωB97M-V's).", "of_which_eV": {"zero-point": -0.16, "spin–orbit": 0.0}, "dissociation_energy_of_CoMe(CO)⁻_into_these_in_ωB97M-V_eV": 3.79}, {"ion pair": "e⁻ + CoMe(CO) → Co(CO)⁺ + CH3⁻ + e⁻", "eV": {"ωB97M-V": 9.37, "PBE0-D3(BJ)": 9.66, "r²SCAN-D4": 10.02, "B2GP-PLYP-D3(BJ)": 9.71, "CCSD(T)": 9.7}, "agreement": "They agree on its sign, and span 0.65 eV (7% of ωB97M-V's).", "of_which_eV": {"zero-point": -0.16, "spin–orbit": 0.0}}]}, {"parts": [{"species": "CoMe", "name": "methylcobalt", "spins": {"CoMe": "triplet", "CoMe⁺": "quartet", "CoMe⁻": "quartet"}, "in_ωB97M-V_eV": {"adiabatic ionisation energy": 7.62, "adiabatic electron affinity": 0.51}}, {"species": "CO", "name": "carbon monoxide", "spins": {"CO": "singlet", "CO⁺": "doublet"}, "in_ωB97M-V_eV": {"adiabatic ionisation energy": 14.21}, "notes": ["No form of CO⁻ was found that holds its electron and lies less than 1 eV above CO, in ωB97X-D3(BJ) and without zero-point energy."]}], "thresholds": [{"bond dissociation energy at 0 K": "CoMe(CO) → CoMe + CO", "eV": {"ωB97M-V": 1.2, "PBE0-D3(BJ)": 1.53, "r²SCAN-D4": 1.85, "B2GP-PLYP-D3(BJ)": 2.26, "CCSD(T)": 1.58}, "agreement": "They agree on its sign, and span 1.06 eV (88% of ωB97M-V's).", "of_which_eV": {"zero-point": -0.07, "spin–orbit": 0.0}}, {"dissociative ionisation": "e⁻ + CoMe(CO) → CoMe⁺ + CO + 2 e⁻", "eV": {"ωB97M-V": 8.82, "PBE0-D3(BJ)": 8.99, "r²SCAN-D4": 9.5, "B2GP-PLYP-D3(BJ)": 9.42, "CCSD(T)": 9.07}, "agreement": "They agree on its sign, and span 0.68 eV (8% of ωB97M-V's).", "of_which_eV": {"zero-point": -0.07, "spin–orbit": 0.0}, "dissociation_energy_of_CoMe(CO)⁺_into_these_in_ωB97M-V_eV": 1.09}, {"dissociative ionisation": "e⁻ + CoMe(CO) → CoMe + CO⁺ + 2 e⁻", "eV": {"ωB97M-V": 15.41, "PBE0-D3(BJ)": 15.51, "r²SCAN-D4": 15.69, "B2GP-PLYP-D3(BJ)": 16.29, "CCSD(T)": 15.58}, "agreement": "They agree on its sign, and span 0.88 eV (6% of ωB97M-V's).", "of_which_eV": {"zero-point": -0.07, "spin–orbit": 0.0}, "dissociation_energy_of_CoMe(CO)⁺_into_these_in_ωB97M-V_eV": 7.68}, {"dissociative attachment": "e⁻ + CoMe(CO) → CoMe⁻ + CO", "eV": {"ωB97M-V": 0.69, "PBE0-D3(BJ)": 0.92, "r²SCAN-D4": 1.19, "B2GP-PLYP-D3(BJ)": 1.54, "CCSD(T)": 0.92}, "agreement": "They agree on its sign, and span 0.85 eV (123% of ωB97M-V's).", "of_which_eV": {"zero-point": -0.11, "spin–orbit": 0.0}, "dissociation_energy_of_CoMe(CO)⁻_into_these_in_ωB97M-V_eV": 1.73}, {"ion pair": "e⁻ + CoMe(CO) → CoMe⁻ + CO⁺ + e⁻", "eV": {"ωB97M-V": 14.9, "PBE0-D3(BJ)": 14.89, "r²SCAN-D4": 15.02, "B2GP-PLYP-D3(BJ)": 15.56, "CCSD(T)": 14.92}, "agreement": "They agree on its sign, and span 0.67 eV (4% of ωB97M-V's).", "of_which_eV": {"zero-point": -0.11, "spin–orbit": 0.0}}]}], "notes": ["In ωB97M-V the lowest dissociative ionisation here is e⁻ + CoMe(CO) → CoMe⁺ + CO + 2 e⁻, at 8.82 eV. It's the lowest in the other methods too.", "In ωB97M-V the lowest dissociative attachment here is e⁻ + CoMe(CO) → CoMe⁻ + CO, at 0.69 eV. It's the lowest in the other methods too."]}, "structures": [{"species": "CoMe(CO)", "spin": "triplet", "⟨S²⟩_in_ωB97M-V": 2.05, "spins_relaxed": ["singlet", "triplet"], "starts_relaxed": {"by the learned potential": 46, "by DFT": 11}, "in_ωB97X-D3(BJ)": {"parts": [{"part": "Co", "count": 1, "Hirshfeld_charge_e": 0.29, "Hirshfeld_spin": 2.08}, {"part": "Me", "count": 1, "distances_Å": {"Co–C": 1.983}, "Hirshfeld_charge_e": -0.28, "Hirshfeld_spin": 0.01}, {"part": "CO", "count": 1, "distances_Å": {"Co–C": 1.833}, "Hirshfeld_charge_e": -0.01, "Hirshfeld_spin": -0.1}], "angles_degrees": {"C–Co–C": [179]}, "zero_point_energy_eV": 1.15, "harmonic_wavenumbers_cm⁻¹": "7 79 360 384 428 558 623 628 1215 1457 1460 2170 3016 3080 3082", "atoms_Å": "Co 0.000 0.000 0.000; C -1.634 0.229 1.101; H -1.741 -0.552 1.865; H -2.547 0.197 0.493; H -1.647 1.189 1.632; C 1.492 -0.196 -1.046; O 2.415 -0.312 -1.699"}}, {"species": "CoMe(CO)⁺", "spin": "quartet", "⟨S²⟩_in_ωB97M-V": 3.76, "spins_relaxed": ["doublet", "quartet"], "electronic_energies_of_other_low_spins_over_this_one_eV": {"doublet": {"ωB97M-V": 0.26, "PBE0-D3(BJ)": 0.29, "r²SCAN-D4": 0.01, "B2GP-PLYP-D3(BJ)": 0.01, "note": "This is a mixture of spins (⟨S²⟩ is 0.95 in ωB97M-V), so the pure doublet's gap may differ much."}}, "starts_relaxed": {"by the learned potential": 40, "by DFT": 11}, "in_ωB97X-D3(BJ)": {"parts": [{"part": "Co", "count": 1, "Hirshfeld_charge_e": 0.66, "Hirshfeld_spin": 2.62}, {"part": "Me", "count": 1, "distances_Å": {"Co–C": 1.928}, "Hirshfeld_charge_e": 0.06, "Hirshfeld_spin": 0.34}, {"part": "CO", "count": 1, "distances_Å": {"Co–C": 2.066}, "Hirshfeld_charge_e": 0.28, "Hirshfeld_spin": 0.04}], "angles_degrees": {"C–Co–C": [136]}, "zero_point_energy_eV": 1.133, "harmonic_wavenumbers_cm⁻¹": "75 135 260 281 291 524 540 547 1106 1403 1417 2339 3042 3154 3166", "atoms_Å": "Co 0.000 0.000 0.000; C -1.424 0.956 0.879; H -1.938 0.221 1.507; H -2.083 1.355 0.103; H -0.970 1.751 1.476; C 1.488 0.480 -1.350; O 2.269 0.799 -2.078"}}, {"species": "CoMe(CO)⁻", "spin": "doublet", "⟨S²⟩_in_ωB97M-V": 1.04, "spins_relaxed": ["doublet", "quartet"], "starts_relaxed": {"by the learned potential": 36, "by DFT": 8}, "in_ωB97X-D3(BJ)": {"parts": [{"part": "Co", "count": 1, "Hirshfeld_charge_e": -0.15, "Hirshfeld_spin": 1.42}, {"part": "Me", "count": 1, "distances_Å": {"Co–C": 2.019}, "Hirshfeld_charge_e": -0.43, "Hirshfeld_spin": 0.0}, {"part": "CO", "count": 1, "distances_Å": {"Co–C": 1.701}, "Hirshfeld_charge_e": -0.42, "Hirshfeld_spin": -0.43}], "angles_degrees": {"C–Co–C": [179]}, "zero_point_energy_eV": 1.117, "harmonic_wavenumbers_cm⁻¹": "12 94 413 429 459 529 546 582 1119 1446 1450 1919 2970 3028 3028", "atoms_Å": "Co 0.000 0.000 0.000; C -1.649 0.206 1.147; H -1.757 -0.619 1.869; H -2.575 0.224 0.550; H -1.637 1.138 1.735; C 1.396 -0.195 -0.952; O 2.364 -0.336 -1.607"}}], "notes_on_the_results": {"doubts": ["ωB97M-V is 0.39 eV from CCSD(T) for CoMe(CO) → CoMe + CO, so the main value is unsure.", "CCSD(T) is unsure, since its triples move it by 0.67 eV for e⁻ + CoMe(CO) → CoMe⁺ + CO + 2 e⁻.", "The double hybrid lies 0.77 eV outside the other functionals' range for the anion's vertical detachment energy (and over 0.6 eV for the adiabatic electron affinity and 1 threshold). Either side may be wrong, as where one determinant describes a species badly.", "In ωB97M-V, CoMe(CO)⁻ is a mixture of spins (⟨S²⟩ is 1.04, against 0.75 for a pure doublet), and no energy is corrected for that.", "In ωB97M-V, Co(CO) is a mixture of spins (⟨S²⟩ is 0.99, against 0.75 for a pure doublet), and no energy is corrected for that.", "In ωB97M-V, Co(CO)⁻ is a mixture of spins (⟨S²⟩ is 2.25, against 2.00 for a pure triplet), and no energy is corrected for that.", "In the reference determinant of CCSD(T), CoMe is a mixture of spins (⟨S²⟩ is 2.45, against 2.00 for a pure triplet), which makes CCSD(T) and B2GP-PLYP-D3(BJ) less sure.", "In B2GP-PLYP-D3(BJ), CoMe slid away from the electronic state that it started in.", "The methods disagree on the spin of CoMe⁻: the doublet is lower in B2GP-PLYP-D3(BJ), by up to 0.17 eV. The relaxed CoMe⁻ is taken as the quartet in every method.", "In ωB97M-V, CoMe(CO)⁻ at the neutral's structure is a mixture of spins (⟨S²⟩ is 1.13, against 0.75 for a pure doublet), and no energy is corrected for that."]}, "run_times": ["search over shapes, conformers and spins, with the learned potential OrbMol-v2, 3 runs (3 to 7 atoms): 10 to 28 s each on 4 vCPUs (AMD EPYC, Intel Xeon).", "ωB97X-D3(BJ) relaxations of a neutral species, with its vibrations, and its single points in four functionals and with spin–orbit coupling, and its ions at that structure, its Hartree–Fock orbitals and its dipole in small fields, in PySCF, 5 runs (2 to 7 atoms): 21 to 1,186 s each on 4 vCPUs (AMD EPYC).", "CCSD(T) in a quadruple-zeta basis, in PySCF, 6 runs (7 atoms): 288 to 574 s each on 16 vCPUs (AMD EPYC).", "search over the ions' shapes, conformers and spins, with the learned potential OrbMol-v2, 4 runs (3 to 7 atoms): 14 to 25 s each on 4 vCPUs (AMD EPYC).", "ωB97X-D3(BJ) relaxations of a cation, with its vibrations, and its single points in four functionals and with spin–orbit coupling, in PySCF, 5 runs (2 to 7 atoms): 17 to 1,218 s each on 4 vCPUs (AMD EPYC).", "ωB97X-D3(BJ) relaxations of an anion, with its vibrations, and its single points in four functionals and with spin–orbit coupling, in PySCF, 4 runs (3 to 7 atoms): 29 to 1,631 s each on 4 vCPUs (AMD EPYC, Intel Xeon).", "CCSD(T) in a quadruple-zeta basis, in PySCF, 9 runs (3 to 5 atoms): 70 to 372 s each on 8 vCPUs (AMD EPYC).", "CCSD(T) in a quadruple-zeta basis, in PySCF, 5 runs (2 to 4 atoms): 7 to 14 s each on 4 vCPUs (AMD EPYC).", "ωB97X-D3(BJ) relaxations of an anion, in PySCF (2 atoms): 14 s on 4 vCPUs (AMD EPYC)."]}